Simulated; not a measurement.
{"formula": "Cs3As5O9", "space_group": "P31m", "property": "surface energy and band edges", "of": {"face": "(1 1 -2 0)", "terminations": ["2 Cs, with 2 O at 0.11 Å beneath it as cut", "As, with O at 0.48 Å beneath it as cut"]}, "method": {"name": "r²SCAN on a slab, with HSE06 for the band edges that are marked so", "program": "dft", "known_error": "In our tests on ten faces, ionisation energies were on average 0.4 eV off in HSE06 and 0.8 in r²SCAN, and up to 1.1 and 1.7 too low (MgO), and seven faces' affinities 0.3 and 0.4 eV off on average, and up to 0.9 and 1.2; the surface energy is untested."}, "notes": ["The band edges are the crystal's own, and leave out the face's states in the gap, which either side may hold.", "The cut breaks 11.1 Cs–O (3.04 to 3.39 Å), 2.2 As–O (1.86 Å) and 2.2 Cs–As (3.94 Å) bonds per nm², for the two new faces together.", "The slab's two sides differ, so its energy and stress are their means, and any pair of numbers is in the order of the terminations.", "The slab is bare and stoichiometric. A learned potential (PET-OMat) chose its cut and starting positions, from which r²SCAN relaxed it, with its middle held. A reconstruction may have been missed.", "The remaining notes are on the crystal's structure and ground state.", "The gap in r²SCAN is typically 20 to 30% too narrow, by our tests."], "caution": "Some of these results are doubtful; see the notes after them.", "structure": {"cell": {"a": 8.586, "c": 6.039}, "sites": [["Cs", "3c", 0.3703, 0, 0], ["As", "2b", "1/3", "2/3", 0.473], ["As", "3c", 0.7385, 0, 0.5046], ["O", "3c", 0.6822, 0, 0.2386], ["O", "6d", 0.1839, 0.7123, 0.629]], "relaxed_in": "r²SCAN", "starting_structure": "a measured one from the Crystallography Open Database", "slab": {"atoms": 85, "thickness_A": 21.5, "surface_cell": {"a": 6.04, "b": 14.87, "gamma": 90.0}}}, "values": {"mean_surface_energy_J_per_m2": 0.42, "ionisation_energy_eV": [4.28, 5.93], "electron_affinity_eV": [0.61, 2.26], "ionisation_energy_hse06_eV": [4.84, 6.38], "electron_affinity_hse06_eV": [0.39, 1.92], "filled_surface_states_above_valence_top_eV": 0.3, "empty_surface_states_below_conduction_bottom_eV": 1.71, "mean_tensile_surface_stress_averaged_over_directions_N_per_m": -0.1, "outer_atoms_move_out_from_slab_middle_A": [{"Cs": -0.34}, {"As": -0.11}]}, "ground_state": {"method": "r²SCAN", "program": "dft", "energy_above_hull_meV_per_atom": 0, "magnetic_order": "none"}, "notes_on_the_results": {"notes": ["Those differ slightly, which adds to the error of any difference between the runs, and can by itself fail a check.", "The face's states suggest that broken As–O bonds are left dangling, and a face that rebonds can have a far lower energy and other band edges."]}, "run_times": {"this_property": ["The learned potential PET-OMat, first guess at the structure, which DFT may not use (17 atoms): 13 s on 4 vCPUs (AMD EPYC).", "The learned potential PET-OMat, screening and relaxations of candidate slabs, 5 runs (at most 128 atoms): from 2.2 min (1 face) to 12 min (13 faces) on 16 vCPUs, summing to 31 min.", "r²SCAN single point, 15 runs: from 15 s (34 atoms, 24 k-points) to 11 min (170 atoms, 20 k-points, cell with vacuum) on 16 vCPUs (AMD EPYC), summing to 40 min.", "r²SCAN single point, 6 runs: from 20 s (17 atoms, 36 k-points) to 39 s (34 atoms, 16 k-points) on 4 vCPUs (AMD EPYC), summing to 2.8 min.", "r²SCAN relaxation in a fixed cell, 3 runs (cell with vacuum): from 71 s (51 atoms, 6 k-points, 9 steps) to 84 s (85 atoms, 6 k-points, 9 steps) on 16 vCPUs (AMD EPYC), summing to 3.9 min.", "r²SCAN single point (102 atoms, 6 k-points, cell with vacuum): 6.6 min on 16 vCPUs (AMD EPYC).", "r²SCAN single point (102 atoms, 28 k-points, cell with vacuum): 13 min on 32 vCPUs (AMD EPYC).", "r²SCAN single point with band energies (85 atoms, 8 k-points, bands at 14 k-points, cell with vacuum): 2.2 min on 16 vCPUs (AMD EPYC).", "r²SCAN single point with band energies, 2 runs (17 atoms, bands at 1 k-point): 10 s (12 k-points) and 11 s (24 k-points) on 4 vCPUs (AMD EPYC).", "HSE06 single point with band energies (17 atoms, 12 k-points, bands at 1 k-point): 13 s on 16 vCPUs (AMD EPYC).", "HSE06 single point (51 atoms, 2 k-points, cell with vacuum): 45 s on 16 vCPUs (AMD EPYC).", "Together these used 30 vCPU-hours.", "These runs were for 6 cuts of its faces together."]}}